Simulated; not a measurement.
{"formula": "HgTe", "space_group": "F-43m", "property": "a first look at the phonon spectrum and its stability", "method": {"name": "harmonic phonons in a learned potential, starting from the crystal as relaxed in r²SCAN+rVV10", "program": "the learned potential PET-OMat", "settings": {"potential": "PET-OMat"}, "run_in": "PET-OMat", "by_quantity": ["standard entropy: PET-OMat, harmonic, on a structure that the potential relaxed and DFT didn't, at 298 K", "heat capacity: PET-OMat, harmonic, at constant volume, on a structure that the potential relaxed and DFT didn't, at 298 K", "highest phonon at Γ without LO–TO splitting: PET-OMat, harmonic, on a structure that the potential relaxed and DFT didn't"], "in_general": "The potential, and not DFT, relaxes the crystal. Force constants come from moving each atom in a supercell. A potential has no electric fields or spins, so the LO–TO splitting is missing. In PET-MAD, 14 of 217 non-magnetic crystals known at room temperature have imaginary modes, and nine in ten of the stable ones' entropies lie within 8% of measured ones (CRC Handbook; Robie and Hemingway, 1995). The potential gives the forces, and no DFT is run. Our own scripts relax the crystal, and find the force constants and frequencies at the calculated wavevectors. phonopy interpolates, and the scripts sum over its modes."}, "notes": ["Dispersion: every mode's frequency in cm⁻¹ along three lines from Γ, in the reciprocal axes of the conventional cell, up to the wave that doubles the primitive cell. A point with * is interpolated."], "values": {"has_no_imaginary_phonon_by_a_learned_potential": true, "lowest_optical_phonon_at_Γ_(negative_if_imaginary)_by_a_learned_potential_in_cm⁻¹": 102, "highest_phonon_at_Γ_without_the_LO_shift_by_a_learned_potential_in_cm⁻¹": 102, "lowest_phonon_among_the_waves_that_double_the_cell_(negative_if_imaginary)_by_a_learned_potential_in_cm⁻¹": 29, "most_imaginary_phonon_(negative_or_0_if_there_is_none)_by_a_learned_potential_in_cm⁻¹": 0, "top_of_the_phonon_spectrum_by_a_learned_potential_in_cm⁻¹": 130, "mean_phonon_frequency_by_a_learned_potential_in_cm⁻¹": 80, "ratio_of_the_lowest_phonon_gap's_upper_edge_to_its_lower_(1_if_there_is_no_gap)_by_a_learned_potential": 1.19, "zero-point_energy_by_a_learned_potential_in_meV_per_atom": 14.8, "vibrational_entropy_at_298_K_by_a_learned_potential_in_J/(K·mol_of_atoms)": 53.1, "harmonic_heat_capacity_at_298_K_by_a_learned_potential_in_J/(K·mol_of_atoms)": 24.6}, "structure": {"cell": {"a": 6.526}, "sites": [["Hg", "4a", 0, 0, 0], ["Te", "4c", 0.25, 0.25, 0.25]], "relaxed_in": "r²SCAN+rVV10", "starting_structure": "a measured one from the Crystallography Open Database"}, "notes_on_the_results": {"notes": ["Harmonic phonons in the learned potential PET-OMat, which learned PBE, from moving each atom in a supercell at least 23 Å across. The potential itself relaxed the crystal, to 37.05 Å³ per atom, and every value here is for that structure, which DFT didn't relax.", "Stability: no mode is imaginary at the wavevectors that were calculated, and the interpolation finds none between them, though it can miss a weak instability to a uniform strain.", "At Γ the optical modes are at 102 (×3) cm⁻¹. The whole spectrum's top is 130 cm⁻¹.", "On the zone's boundary, where a wave doubles the cell, the lowest mode at each point is 29 cm⁻¹ at L and 29 cm⁻¹ at X. The softest has 73% of its kinetic energy on Hg and 27% on Te, and moves the atoms mostly across the wavevector. Hg moves furthest.", "Branches, with each element's share of their kinetic energy: 3 from 0 to 86 cm⁻¹ (81% Hg, 19% Te); 3 from 102 to 130 cm⁻¹ (81% Te, 19% Hg). The gap between them is 16 cm⁻¹ wide, and the frequency of its upper edge is 1.19 times that of its lower edge.", "The mean frequency is 80 cm⁻¹. By element it is 58 for Hg and 101 for Te. At 298 K the root-mean-square displacement along one axis is 0.156 Å for Hg and 0.122 Å for Te.", "The zero-point energy is 14.8 meV per atom, and the vibrational free energy, with it, is −86 meV per atom at 298 K, −282 at 600 K and −603 at 1000 K. At 298 K the entropy is 53.1 and the heat capacity at constant volume 24.6 J/(K·mol of atoms), which is 98% of 3R. These leave out anharmonicity, thermal expansion and any part of the electrons or spins.", "Along (ζ, 0, 0), ζ = 0: 0 (×3), 102 (×3); ζ = 1/4*: 22 (×2), 31, 105 (×2), 113; ζ = 1/2: 29 (×2), 60, 110 (×2), 121; ζ = 3/4*: 30 (×2), 79, 116 (×2), 118; ζ = 1: 29 (×2), 86, 116, 118 (×2).", "Along (ζ, ζ, 0), ζ = 0: as above; ζ = 1/4: 20, 26, 47, 103, 107, 122; ζ = 1/2: 30, 33, 71, 109, 112, 127; ζ = 3/4: 30, 31, 81, 112, 115, 128; ζ = 1: 29 (×2), 86, 116, 118 (×2).", "Along (ζ, ζ, ζ), ζ = 0: as above; ζ = 1/8*: 16 (×2), 31, 103 (×2), 114; ζ = 1/4*: 25 (×2), 55, 106 (×2), 124; ζ = 3/8*: 28 (×2), 71, 108 (×2), 123; ζ = 1/2: 29 (×2), 75, 108 (×2), 125."]}, "run_times": {"this_calculation": ["The learned potential PET-OMat, relaxation, and finite-displacement phonons in a supercell (256 atoms, 12 displacements): 16 s on 4 vCPUs (AMD EPYC).", "phonopy, phonon spectrum and thermal properties from given force constants (2 atoms): 1 s on 4 vCPUs (AMD EPYC).", "phonopy, phonon dispersion from given force constants (2 atoms): 2 s on 4 vCPUs (AMD EPYC).", "Together these used 76 vCPU-seconds."]}}